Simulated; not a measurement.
{"formula": "C9H8CuN4O3", "space_group": "P-1", "property": "relaxed structure and formation energy", "method": {"name": "r²SCAN+rVV10", "program": "dft", "known_error": "On molecular and organic crystals with hydrogen in our tests, none with a Hubbard U, it put 14 formation energies 0.1 eV per atom below their measured enthalpies, and made volumes 5% too small, on average. Its competing phases and elements may have used any of our builds. Put on one zero, their energies agreed within 0.13 meV per atom in nine of ten, but about one magnetic run in fifty ended in another state."}, "notes": ["The hull is built from a list of measured and predicted phases of these elements, in the same method. Most of those were relaxed by a learned potential and then loosely by DFT, which in a few left the potential's cell as it was.", "In our tests the cohesive energies of 22 transition metals missed by 0.4 eV per atom on average, and a compound carries its elements' errors in proportion.", "The formation energy leaves out zero-point energy, which matters with so much hydrogen.", "An organic compound can lie far above the hull and still keep, since its bonds change only over high barriers.", "The groups are judged by their atoms' distances, and leave out bonds to metals.", "A label such as Cu1 counts that element's sites, in the structure's order.", "The formation energy is relative to fcc Cu, graphite, O₂ molecules, N₂ molecules and H₂ molecules.", "Our list of phases has no other structure of this formula, so none was compared.", "r²SCAN makes azides too stable beside N₂. In our tests without dispersion, 11 metal azides all came out below their measured formation enthalpies (Gray and Waddington, 1956, Proc. R. Soc. Lond. A 235, 106), by 0.5 to 1.1 eV for each N₃ group. So an azide can seem stable though the real one would release energy by giving off N₂.", "r²SCAN binds monovalent Cu in oxides too weakly against divalent Cu and the metal, by about 0.1 eV for each Cu atom in our test against measurement. So it makes Cu₂O unstable against CuO and Cu, though the real one is stable.", "Without a U, the gap in r²SCAN+rVV10 of a compound with moments on an open d shell can be several times too narrow.", "r²SCAN+rVV10 can choose the wrong magnetic order, or give one to a crystal that really has none."], "caution": "Some of these results are doubtful; see the notes after them.", "values": {"formation_energy_eV_per_atom": -0.142, "energy_above_hull_meV_per_atom": 319, "cohesive_energy_eV_per_atom": 4.94, "band_gap_eV": 1.33, "gap_is_direct": false, "least_direct_gap_eV": 1.34, "density_g_per_cm3": 1.81, "volume_Å3_per_atom": 10.43, "magnetic_order": "ferromagnetic", "kind_of_order_is_decided_in_this_method": false, "net_moment_μB_per_formula_unit": 1.0, "covalent_groups_of_non_metals_per_formula_unit": {"C8H4NO2": 1, "CH4O": 1, "N3": 1}, "dimensions_of_bonding": 1, "is_polar": false, "nearest_neighbours_Å": {"O–H": 0.98, "C–H": 1.08, "N–N": 1.14, "C–N": 1.15, "C–O": 1.26, "C–C": 1.38, "Cu–O": 1.95}, "neighbours": {"Cu1 and Cu2": "4 O (2 at 1.95 and 2 at 2.35 to 2.39 Å) and 2 N at 2.01 to 2.02 Å [CuO₄N₂ octahedron, uneven bonds, angles 85 to 95°]", "C1 and C2": "3 C at 1.40 to 1.50 Å", "C3": "2 O at 1.26 Å (127° apart) and 1 C at 1.50 Å", "C4, C6, C7 and C8": "1 H at 1.08 Å and 2 C at 1.38 to 1.40 Å (C–C–C 119 to 121°)", "C5": "1 N at 1.15 Å and 1 C at 1.42 Å (N–C–C 178°)", "C9": "3 H at 1.09 Å and 1 O at 1.42 Å", "O1 and O3": "1 C at 1.26 Å and 1 Cu at 1.95 Å (C–O–Cu 129°)", "O2": "1 H at 0.98 Å, 1 C at 1.42 Å and 2 Cu at 2.35 and 2.39 Å", "N1": "1 C at 1.15 Å", "N2": "1 N at 1.21 Å and 2 Cu at 2.01 and 2.02 Å", "N3": "2 N at 1.14 and 1.21 Å (178° apart)", "N4": "1 N at 1.14 Å", "H1, H2, H4, H5, H6, H7 and H8": "1 C at 1.08 to 1.09 Å", "H3": "1 O at 0.98 Å, facing 1 N at 1.75 Å (O–H···N 175°)"}, "shortest_distances_of_other_pairs_Å": {"Cu–Cu": 3.1}, "lowest_mixture_of_other_formulas": [{"formula": "NH4CH2O2N", "space_group": "Ibam", "share_of_atoms": 0.495, "formation_energy_eV_per_atom": -0.731, "structure_is_from": "the Materials Project"}, {"formula": "C", "share_of_atoms": 0.305}, {"formula": "NH4HCO3", "space_group": "Pccn", "share_of_atoms": 0.1, "formation_energy_eV_per_atom": -0.965, "structure_is_from": "the Materials Project"}, {"formula": "N2", "space_group": "P4_2/mnm", "share_of_atoms": 0.06, "formation_energy_eV_per_atom": -0.047, "structure_is_from": "the Materials Project"}, {"formula": "Cu", "share_of_atoms": 0.04}], "energy_above_that_mixture_meV_per_atom": 319}, "structure": {"cell": {"a": 6.203, "b": 8.555, "c": 10.511, "alpha": 101.64, "beta": 96.11, "gamma": 104.63}, "sites": [["Cu", "1a", 0, 0, 0], ["Cu", "1d", 0.5, 0, 0], ["C", "2i", 0.0516, 0.5656, 0.7395], ["C", "2i", 0.0883, 0.7368, 0.4439], ["C", "2i", 0.1258, 0.73, 0.8379], ["C", "2i", 0.1347, 0.3627, 0.5718], ["C", "2i", 0.1602, 0.8876, 0.5429], ["C", "2i", 0.1704, 0.5339, 0.2774], ["C", "2i", 0.204, 0.5131, 0.6644], ["C", "2i", 0.2416, 0.6864, 0.3676], ["C", "2i", 0.3296, 0.3144, 0.9206], ["O", "2i", 0.0286, 0.2105, 0.1235], ["O", "2i", 0.2735, 0.1377, 0.8909], ["O", "2i", 0.336, 0.794, 0.8721], ["N", "2i", 0.2164, 0.0078, 0.6259], ["N", "2i", 0.2595, 0.9682, 0.1147], ["N", "2i", 0.3018, 0.0452, 0.2284], ["N", "2i", 0.3394, 0.1151, 0.3369], ["H", "2i", 0.2482, 0.3206, 0.5104], ["H", "2i", 0.1778, 0.3569, 0.9104], ["H", "2i", 0.2474, 0.0955, 0.7949], ["H", "2i", 0.2851, 0.489, 0.2186], ["H", "2i", 0.3748, 0.5933, 0.6778], ["H", "2i", 0.4169, 0.3594, 0.022], ["H", "2i", 0.4128, 0.7661, 0.3812], ["H", "2i", 0.4419, 0.363, 0.8557]], "relaxed_in": "r²SCAN+rVV10", "before_relaxation": {"source": "a measured one from the Crystallography Open Database", "space_group": "P-1", "cell": {"a": 6.357, "b": 8.832, "c": 10.858, "alpha": 103.89, "beta": 94.87, "gamma": 105.45}, "sites": [["Cu", "1a", 0, 0, 0], ["Cu", "1d", 0.5, 0, 0], ["C", "2i", 0.0505, 0.5686, 0.7413], ["C", "2i", 0.0905, 0.7305, 0.4412], ["C", "2i", 0.1258, 0.7324, 0.8397], ["C", "2i", 0.1276, 0.3653, 0.5759], ["C", "2i", 0.1653, 0.8838, 0.5398], ["C", "2i", 0.1679, 0.5274, 0.2781], ["C", "2i", 0.1974, 0.5139, 0.668], ["C", "2i", 0.2387, 0.6777, 0.3681], ["C", "2i", 0.3451, 0.3064, 0.9155], ["O", "2i", 0.0234, 0.2088, 0.1218], ["O", "2i", 0.281, 0.1356, 0.8883], ["O", "2i", 0.3303, 0.7959, 0.8727], ["N", "2i", 0.2238, 0.0024, 0.6195], ["N", "2i", 0.2598, 0.9834, 0.1073], ["N", "2i", 0.2988, 0.0553, 0.2214], ["N", "2i", 0.3345, 0.1218, 0.328], ["H", "2i", 0.2257, 0.3297, 0.5257], ["H", "2i", 0.2271, 0.3401, 0.8803], ["H", "2i", 0.2644, 0.0955, 0.8104], ["H", "2i", 0.2673, 0.4901, 0.23], ["H", "2i", 0.344, 0.5776, 0.681], ["H", "2i", 0.3778, 0.3536, 0.0069], ["H", "2i", 0.3842, 0.7427, 0.3796], ["H", "2i", 0.4742, 0.3425, 0.8779]]}}, "measured": ["Measured at 296 K: a = 6.357 Å, b = 8.832 Å, c = 10.858 Å, α = 103.89°, β = 94.87° and γ = 105.45° (Li et al., Zeitschrift für Kristallographie - New Crystal Structures, 2019; COD 8105852). The relaxed volume is 7.4% smaller. In the measured cell, the relaxed fractional coordinates put every atom but H within 0.18 Å of its measured place, and every H within 0.50 Å. A measured place of H is often rough, above all where it was found with X-rays, which hardly see H and put it too near the atom that it is bonded to."], "notes_on_the_results": {"notes": ["DFT reaches this structure both by itself and after a learned potential has taken the relaxation's first steps. No distortion of lower symmetry was looked for, except any that an order of spins or orbitals brings, so the crystal may be unstable against one.", "Its volume ends 7% smaller than in the measured structure from which it began. The calculation leaves out thermal and zero-point expansion.", "Through its 4 O and 2 N, each Cu shares edges with 2 Cu. That count leaves out C.", "The strongest bonds, judged by their lengths, form chains, and the shortest contact between those is N–H at 1.75 Å. Between atoms other than H it is O–N at 2.73 Å.", "The magnetic order is undecided, since the lowest states are too close to rank with confidence.", "The band gap is indirect, from the zone-boundary point k = (0, 0.5, 0) to a point near k = (0.25, 0.26, −0.59). Both edges of the gap belong to the minority spin. The least direct gap within one spin lies at the zone-boundary point k = (0, 0.5, 0). Here k is in the reciprocal axes of the conventional cell."]}, "run_times": {"relaxation_and_ground_state": ["The learned potential PET-MAD, first guess at the structure, which DFT may not use (50 atoms): 22 s on 4 vCPUs (Intel Xeon).", "r²SCAN+rVV10 single point, 17 runs: from 10 s (50 atoms, 18 k-points, light settings) to 38 s (50 atoms, 16 k-points, spin-polarised) on 16 vCPUs (AMD EPYC), summing to 5.0 min.", "r²SCAN+rVV10 relaxation, 6 runs (spin-polarised): from 18 s (50 atoms, 24 k-points, 2 steps) to 90 s (100 atoms, 42 k-points, 2 steps) on 16 vCPUs, summing to 5.7 min.", "r²SCAN+rVV10 single point with band energies, 2 runs (50 atoms, 84 k-points, spin-polarised): 43 s (bands at 30 k-points) and 85 s (bands at 87 k-points) on 16 vCPUs (AMD EPYC).", "Together these used 3.4 vCPU-hours."]}}